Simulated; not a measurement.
{"formula": "Ag2ZnSiS4", "space_group": "Pc", "property": "surface energy and band edges", "of": {"face": "(0 1 1)", "terminations": ["Ag, with S at 0.17 Å beneath it as cut", "Ag, with S at 0.10 Å beneath it as cut"]}, "method": {"name": "r²SCAN on a slab", "program": "dft"}, "notes": ["The cut breaks 6.1 Ag–S (2.54 to 2.62 Å) and 3.0 Zn–S (2.32 to 2.35 Å) bonds per nm², for the two new faces together.", "The slab's two sides differ, so its energy and stress are their means, and any pair of numbers is in the order of the terminations.", "The slab is bare and stoichiometric. A learned potential (PET-OMat) chose its cut.", "The remaining notes are on the crystal's structure and ground state.", "r²SCAN puts Cu's and Ag's filled d levels too high, so such a compound's gap is typically 0.6 to 1.1 eV too narrow, and can close."], "caution": "Some of these results are doubtful; see the notes after them.", "structure": {"cell": {"a": 6.427, "b": 6.551, "c": 10.162, "beta": 128.79}, "sites": [["Ag", "2a", 0, 0.1533, 0], ["Ag", "2a", 0.2337, 0.3202, 0.7472], ["Zn", "2a", 0.7421, 0.3143, 0.2419], ["Si", "2a", 0.4978, 0.1838, 0.4949], ["S", "2a", 0.1528, 0.1996, 0.4813], ["S", "2a", 0.4096, 0.3156, 0.2731], ["S", "2a", 0.6123, 0.1267, 0.0072], ["S", "2a", 0.8165, 0.3403, 0.7187]], "relaxed_in": "r²SCAN", "starting_structure": "a calculated one from the Materials Project", "slab": {"atoms": 64, "thickness_A": 20.2, "surface_cell": {"a": 6.43, "b": 10.28, "gamma": 90.3}}}, "values": {"mean_surface_energy_J_per_m2": null, "ionisation_energy_eV": null, "electron_affinity_eV": null}, "ground_state": {"method": "r²SCAN", "program": "dft", "energy_above_hull_meV_per_atom": 0, "magnetic_order": "none"}, "notes_on_the_results": {"notes": ["As cut, the slab has an electric field inside, from a polar cut or from charge that passes between its sides, and it wasn't relaxed. Another termination of this face needn't have one. Such a field tilts a slab's levels, and makes its energy depend on its thickness. So its figures are unreliable, and none is given as a value."], "on_the_method": {"known_error": "None applies, since it gives no value."}}, "run_times": {"this_property": ["The learned potential PET-OMat, screening and relaxations of candidate slabs, 4 runs (at most 128 atoms): from 53 s (1 face) to 9.4 min (16 faces) on 16 vCPUs (AMD EPYC), summing to 15 min.", "r²SCAN relaxation in a fixed cell, 4 runs (cell with vacuum): from 54 s (32 atoms, 9 k-points, 5 steps) to 19 min (128 atoms, 4 k-points, 8 steps) on 16 vCPUs (AMD EPYC), summing to 32 min.", "r²SCAN single point, 16 runs: from 19 s (32 atoms, 12 k-points, cell with vacuum) to 11 min (144 atoms, 4 k-points, cell with vacuum) on 16 vCPUs, summing to 51 min.", "r²SCAN single point, 6 runs: from 12 s (16 atoms, 48 k-points) to 30 s (32 atoms, 20 k-points) on 4 vCPUs (AMD EPYC), summing to 1.7 min.", "r²SCAN single point (144 atoms, 18 k-points, cell with vacuum): 16 min on 32 vCPUs (AMD EPYC).", "r²SCAN single point with band energies, 2 runs (cell with vacuum): 94 s (48 atoms, 12 k-points, bands at 20 k-points) and 32 min (128 atoms, 4 k-points, bands at 14 k-points) on 16 vCPUs (AMD EPYC).", "r²SCAN single point with band energies, 2 runs (16 atoms, bands at 1 k-point): 9 s (24 k-points) and 12 s (36 k-points) on 4 vCPUs (AMD EPYC).", "HSE06 single point with band energies (16 atoms, 36 k-points, bands at 1 k-point): 3.2 min on 16 vCPUs (Intel Xeon).", "HSE06 single point (32 atoms, 4 k-points, cell with vacuum): 4.7 min on 16 vCPUs (Intel Xeon).", "HSE06 single point (96 atoms, 2 k-points, cell with vacuum): 27 min on 32 vCPUs (Intel Xeon).", "Together these used 61 vCPU-hours.", "These runs were for 6 cuts of its faces together."]}}